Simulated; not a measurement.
{"formula": "La2Zr2O7", "space_group": "Fd-3m", "property": "relaxed structure and ground state", "method": {"name": "PBE+D3", "program": "dft", "in_general": "The crystal is relaxed with density functional theory in a plane-wave PAW code, using PBE+D3, with spin. That is PBE, a GGA functional, with the D3(BJ) correction for dispersion forces. DFT starts from a learned potential's guess (PET-MAD or PET-OMat) where that lies near the starting structure, and from the starting structure too where the guess goes far. A few collinear magnetic orders are tried wherever a moment survives, and the relaxation keeps the starting symmetry unless such an order lowers it. All this is at 0 K, for perfectly ordered crystals, without zero-point energy, spin–orbit coupling or a Hubbard U."}, "structure": {"origin_choice": 2, "cell": {"a": 10.794}, "sites": [["La", "16c", 0, 0, 0], ["Zr", "16d", 0.5, 0.5, 0.5], ["O", "8a", 0.125, 0.125, 0.125], ["O", "48f", 0.4177, 0.125, 0.125]], "relaxed_in": "PBE+D3", "starting_structure": "a measured one from the Crystallography Open Database", "before_relaxation": {"space_group": "Fd-3m", "origin_choice": 2, "cell": {"a": 10.786}, "sites": [["La", "16c", 0, 0, 0], ["Zr", "16d", 0.5, 0.5, 0.5], ["O", "8a", 0.125, 0.125, 0.125], ["O", "48f", 0.42, 0.125, 0.125]]}}, "values": {"volume_Å3_per_atom": 14.29, "density_g_per_cm3": 6.04, "formation_energy_eV_per_atom": -3.558, "band_gap_eV": 3.99, "least_direct_gap_eV": 3.99, "magnetic_order": "none"}, "measured": ["Measured at an unlisted temperature: a = 10.786 Å (Deiseroth and Müller-Buschbaum, Zeitschrift für anorganische und allgemeine Chemie, 1970; COD 2002248). The relaxed volume is 0.2% larger. In the measured cell, the relaxed fractional coordinates put every atom within 0.03 Å of its measured place."], "notes_on_the_results": {"notes": ["Relaxed La₂Zr₂O₇: space group Fd-3m, 22 atoms in the primitive cell, 14.29 Å³ per atom, 6.04 g/cm³", "Neighbours: La has 8 O (2 at 2.34 and 6 at 2.63 Å, the nearest two 180° apart). Zr has 6 O at 2.10 Å [ZrO₆ octahedron, angles 83 to 97°]. O1 has 4 La at 2.34 Å. O2 has 2 Zr at 2.10 Å (130° apart) and 2 La at 2.63 Å. The shortest La–La distance is 3.82 Å, La–Zr 3.82 Å and Zr–Zr 3.82 Å.", "Formation energy: −3.558 eV per atom, from double hcp La (space group P6_3/mmc), hcp Zr (space group P6_3/mmc) and O₂ molecules.", "Magnetism: no moments survive from a start with parallel spins.", "Band gap (PBE+D3): 3.99 eV, direct, at Γ."]}, "run_times": {"this_calculation": ["PBE+D3 single point, 2 runs (22 atoms): 6 s (3×3×3 k-mesh, spin-polarised) and 8 s (5×5×5 k-mesh) on 4 vCPUs (AMD EPYC).", "PBE+D3 relaxation (22 atoms, 3×3×3 k-mesh, 5 steps): 7 s on 4 vCPUs (AMD EPYC).", "PBE+D3 single point with band energies, 2 runs (22 atoms, 3×3×3 k-mesh): 5 s (bands at 5 k-points) and 8 s (bands at 20 k-points) on 4 vCPUs (AMD EPYC).", "s-dftd3, D3 dispersion energies at several volumes (22 atoms): 1 s on 4 vCPUs (AMD EPYC).", "Together these used 2.3 vCPU-minutes."]}}